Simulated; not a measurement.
{"formula": "FeCuAl2", "space_group": "P4/mmm", "property": "electric field gradients and quadrupole couplings", "method": {"name": "r²SCAN", "program": "dft", "known_error": "In our tests on 74 crystals, none a known magnet or with a U, 83 quadrupole couplings lay typically 10% from the measured ones, but small ones can be far off, and in four salts with nearly degenerate d orbitals Fe's Mössbauer splittings were mostly 1.6 to 3 times too large."}, "notes": ["The gradients are for atoms at rest. Vzz is the tensor's principal value of largest size. A coupling is the size of eQVzz/h, for the isotope's tabulated quadrupole moment Q (Stone, IAEA, INDC(NDS)-0833, 2021).", "The gradients are those of the magnetic state, whose order, uneven filling of the orbitals or slight distortion can give a site a gradient or an asymmetry that the structure's symmetry forbids. Where it makes a site's atoms differ, the largest is given. An NQR line leaves out the hyperfine field of that order, which would split it.", "The remaining notes are on the crystal's structure and ground state.", "r²SCAN can give a metal moments that are too large, or that the real one lacks, and can choose the wrong order."], "caution": "Some of these results are doubtful; see the notes after them.", "structure": {"cell": {"a": 4.081, "c": 3.012}, "sites": [["Fe", "1a", 0, 0, 0], ["Cu", "1c", 0.5, 0.5, 0], ["Al", "2e", 0, 0.5, 0.5]], "relaxed_in": "r²SCAN", "starting_structure": "a calculated one from the Alexandria database"}, "values": {"sites": {"Fe": {"Vzz_1e21_V_per_m2": -1.43, "asymmetry": 0.0}, "Cu": {"Vzz_1e21_V_per_m2": 2.47, "asymmetry": 0.0, "Vzz_axis": "along c", "isotope": "63Cu", "quadrupole_coupling_size_MHz": 13.2, "highest_NQR_line_MHz": 6.58}, "Al": {"Vzz_1e21_V_per_m2": -1.36, "asymmetry": 0.89, "isotope": "27Al", "quadrupole_coupling_size_MHz": 4.82, "highest_NQR_line_MHz": 1.3}}}, "ground_state": {"method": "r²SCAN", "program": "dft", "energy_above_hull_meV_per_atom": 0, "magnetic_order": "antiferromagnetic"}, "notes_on_the_results": {"notes": ["By Löwdin's projections, Cu's d orbitals hold 9.71 electrons, and dxy + dx²−y² − (dxz + dyz)/2 − dz² is −0.01, with z along the axis of Vzz. These counts move charge from anions to cations, so they compare only between sites with like neighbours, and to about 0.03 electron. A positive imbalance makes Vzz more positive, but uneven p orbitals, which aren't counted, often outweigh it.", "At Fe and Al, a coarser mesh of k-points may change the gradient by up to a quarter, or by 0.04 × 10²¹ V/m² where it is small.", "Where the asymmetry is near 1, Vzz's sign and axis say little."]}, "run_times": {"this_property": ["r²SCAN single point with electric field gradients, 2 runs (8 atoms, spin-polarised): 22 s (1,944 k-points) and 46 s (16×16×16 k-mesh) on 16 vCPUs (Intel Xeon).", "r²SCAN single point (8 atoms, 864 k-points, spin-polarised): 51 s on 4 vCPUs (Intel Xeon).", "Together these used 22 vCPU-minutes."]}}